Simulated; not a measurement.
{"formula": "ThUO4", "space_group": "R-3m", "property": "effective masses", "method": {"name": "r²SCAN+U without spin–orbit coupling or phonons, as the bare bands' conductivity masses, averaged over each edge's carriers at 300 K", "program": "The DFT code and BoltzTraP2 26.3.1"}, "notes": ["A carrier's mass is the harmonic mean over directions.", "The distance to the next band is the least at one k-point, among the states within 0.1 eV of the edge.", "The masses are averaged over magnetic domains.", "A density-of-states mass is that of one band with both spins which would hold as many carriers.", "The moments are held in their order, which a real crystal may have lost at 300 K. Another order, even of nearly the same energy, can halve or double a heavy mass.", "Values are capped at 50 mₑ. A heavier mass is only rough, and the interpolation's noise can make it far too light.", "These masses can depend strongly on the U, and with the same U two codes differed by a quarter in one of our tests. Real carriers in such a crystal may hop as small polarons, which are left out.", "In reality an actinide's 5f bands are much changed by spin–orbit coupling and by correlation, which are left out, so the figures for any edge that is made of them are only a rough guide.", "Coordinates of k are in the reciprocal axes of the conventional cell.", "The remaining notes are on the crystal's structure and ground state.", "The ground state's moments on uranium are the spins alone, without the orbital moments that spin–orbit coupling brings. The real moments on uranium, and their order, may be quite different, or they may vanish.", "An order of f orbitals can distort a crystal far more here than it really does.", "In our tests on UO₂, CeO₂ and CeF₃, the gap in r²SCAN+U was about 1 to 3 eV too narrow (against the measured gaps in Chen and Kaltsoyannis, J. Phys. Chem. C 126, 11426, 2022; Lukens et al., Chemical Science, 2023; and Itoh et al., Journal of Luminescence, 2009).", "With spin–orbit coupling a gap in r²SCAN+U is usually too narrow, so it needn't be nearer the real one than the gap without.", "r²SCAN+U can choose the wrong magnetic order, or give one to a crystal that really has none."], "caution": "Some of these results are doubtful; see the notes after them.", "structure": {"cell": {"a": 3.909, "c": 19.307}, "sites": [["Th", "3a", 0, 0, 0], ["U", "3b", 0, 0, 0.5], ["O", "6c", 0, 0, 0.1263], ["O", "6c", 0, 0, 0.3761]], "relaxed_in": "r²SCAN+U (U = 1 eV on uranium)", "starting_structure": "a calculated one from the Alexandria database"}, "values": {"electron_mass_mₑ": 5.0, "electron_masses_by_direction_mₑ": {"in the ab plane": 3.3, "along c": "over 50"}, "electron_density_of_states_mass_mₑ": 11, "effective_density_of_conduction_states_at_300_K_per_cm3": 9.6e+20, "conduction_bottom_at": "near k = (0.28, 0.28, 0)", "distance_to_the_next_conduction_band_of_its_spin_eV": 0.44, "distance_to_the_conduction_bottom_of_the_other_spin_eV": 0.78, "hole_mass_mₑ": 5.7, "hole_masses_by_direction_mₑ": {"in the ab plane": 3.9, "along c": "over 50"}, "hole_density_of_states_mass_mₑ": 8.3, "effective_density_of_valence_states_at_300_K_per_cm3": 6e+20, "valence_top_at": "near k = (0.2, 0.2, 1.5)", "distance_to_the_next_valence_band_of_its_spin_eV": 0.15, "distance_to_the_valence_top_of_the_other_spin_eV": 2.35}, "ground_state": {"method": "r²SCAN+U", "program": "dft", "energy_above_hull_meV_per_atom": 15, "magnetic_order": "ferromagnetic", "kind_of_order_is_decided_in_this_method": false}, "notes_on_the_results": {"notes": ["Electrons, whose edge lies at a point near k = (0.28, 0.28, 0): 3.33 mₑ in the ab plane and 230 along c, with a harmonic mean of 4.96. Their density-of-states mass, that of one band with both spins which would hold as many carriers as all their valleys do, is 11.4 mₑ. At the edge's own wavevector, the next band of its spin lies 0.56 eV higher. Among the states within 0.1 eV of the edge, that vertical distance falls to about 0.44 eV. The other spin's edge lies about 0.78 eV higher.", "Holes, whose edge lies at a point near k = (0.2, 0.2, 1.5): 3.89 mₑ in the ab plane and 99 along c, with a harmonic mean of 5.72. Their density-of-states mass, that of one band with both spins which would hold as many carriers as all their valleys do, is 8.31 mₑ. At the edge's own wavevector, the next band of its spin lies 0.37 eV lower. Among the states within 0.1 eV of the edge, that vertical distance falls to about 0.15 eV. The other spin's edge lies about 2.35 eV lower.", "HSE06 puts the conduction bottom at zone-boundary point k = (0.5, 0, 0.5), so the electrons' masses may differ from these.", "HSE06 puts the valence top at zone-boundary point k = (0, 0.5, 1), so the holes' masses may differ from these.", "The gap of these bands, 1.28 eV, is well under HSE06's, 2.57, so their edges may be other states than the real ones, or have other shapes.", "The remaining notes are on the crystal's structure and ground state.", "The magnetic order is undecided, since the lowest states are too close to rank with confidence.", "An order of the f orbitals strains the crystal by up to 1.2% and shifts atoms by up to 0.02 Å, which is averaged out in the structure that is given."], "on_the_method": {"known_error": "We have no test on magnets or on bands as narrow as its electrons' and holes', whose masses depend strongly on the functional and the U, and whose real carriers often hop as small polarons."}}, "run_times": {"this_property": ["r²SCAN+U single point with band energies, 4 runs (6 atoms, 480 k-points, spin-polarised): from 25 s to 32 s (both of those: bands at 320 k-points) on 16 vCPUs (Intel Xeon), summing to 1.9 min.", "r²SCAN+U single point with band energies (6 atoms, 480 k-points, bands at 1 k-point, spin-polarised): 88 s on 4 vCPUs (Intel Xeon).", "BoltzTraP2, band interpolation and Boltzmann transport (6 atoms, 4 bands, 436 irreducible k-points): 6 s on 4 vCPUs (Intel Xeon).", "Together these used 37 vCPU-minutes."]}}